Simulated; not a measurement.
{"formula": "NiSbF", "space_group": "Pmn2_1", "property": "band gap", "method": {"name": "HSE06, without phonons or spin–orbit coupling", "program": "dft", "known_error": "In our tests HSE06 left no gap in two magnets that are measured to have one of about 1 eV or more."}, "notes": ["The calculation keeps the crystal's symmetry, so it could miss a gap that needs orbitals or charges to order, or atoms to pair.", "The remaining notes are on the crystal's structure and ground state.", "Without a U, r²SCAN can turn an insulating oxide or halide with moments into a metal.", "r²SCAN can give a metal moments that are too large, or that the real one lacks, and can choose the wrong order."], "caution": "The crystal's structure or ground state is in some doubt; see the notes after the results.", "values": {"band_gap_eV": 0.0}, "structure": {"cell": {"a": 3.547, "b": 6.05, "c": 4.73}, "sites": [["Ni", "2a", 0, 0.1865, 0], ["Sb", "2a", 0, 0.5724, 0.2392], ["F", "2a", 0, 0.946, 0.7081]], "relaxed_in": "r²SCAN", "starting_structure": "a calculated one from the Open Quantum Materials Database"}, "ground_state": {"method": "r²SCAN", "program": "dft", "energy_above_hull_meV_per_atom": 446, "band_gap_eV": 0.0, "band_gap_with_spin_orbit_eV": 0.0, "magnetic_order": "antiferromagnetic"}, "notes_on_the_results": {"notes": ["The remaining notes are on the crystal's structure and ground state.", "The crystal's relaxation moved far from the starting structure."]}, "run_times": {"this_property": ["HSE06 single point with band energies, 2 runs (6 atoms, 192 k-points, bands at 2 k-points, spin-polarised): 71 to 78 s each on 16 vCPUs (AMD EPYC).", "PBEsol+U single point, 6 runs (6 atoms, 24 k-points, spin-polarised): 6 to 8 s each on 4 vCPUs (AMD EPYC), summing to 43 s.", "PBEsol+U search for the lowest filling of the orbitals (6 atoms, 24 k-points, spin-polarised, light settings): 7 s on 4 vCPUs (AMD EPYC).", "Together these used 43 vCPU-minutes."]}}